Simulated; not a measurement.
{"formula": "NaNO2", "space_group": "Imm2", "property": "the electronic and static permittivities, Born charges and optical vibrations at Γ", "method": {"name": "the dielectric response, starting from the crystal as relaxed in r²SCAN0", "program": "our DFT code", "run_in": "r²SCAN0", "as_run": ["Our DFT code calculated the response to a field and the vibrations at Γ by perturbation theory in r²SCAN0, for the relaxed crystal."], "by_quantity": ["birefringence: r²SCAN0, of the electrons alone, at long wavelengths; in size", "refractive index: r²SCAN0, of the electrons alone, at long wavelengths"], "in_general": "Perturbation theory gives the electronic permittivity and, except in most magnets, the Born charges. Where it can't take the ground state's functional, another stands in. Harmonic vibrations give the ions' part. Against measurements, r²SCAN's electronic permittivity was typically 5% off (HSE06's 2%), at worst 31% high or 66% low, and the top frequency 3%. Across 120 crystals, r²SCAN's static permittivity was typically 4% off below 20, and 21% above. Our DFT code gives the electrons' response and force constants. A repeat uses VASP. Our own scripts take slopes where runs give only forces or Berry phases, impose symmetry and sum rules, find the modes, and apply Gonze and Lee's formulas."}, "notes": ["Our DFT code calculated the response to a field and the vibrations at Γ by perturbation theory in r²SCAN0, for the relaxed crystal."], "values": {"electronic_permittivity": 2.09, "static_permittivity": 4.4, "refractive_index": 1.445, "birefringence": 0.261, "lowest_optical_vibration_at_Γ_in_cm⁻¹": 137, "highest_vibration_at_Γ_without_the_longitudinal_shift_in_cm⁻¹": 1456, "highest_vibration_at_Γ_with_the_longitudinal_shift_in_cm⁻¹": 1505}, "structure": {"cell": {"a": 3.477, "b": 5.346, "c": 5.492}, "sites": [["Na", "2a", 0, 0, 0], ["N", "2a", 0, 0, 0.4656], ["O", "4d", 0, 0.195, 0.5873]], "relaxed_in": "r²SCAN0", "starting_structure": "a measured one from the Crystallography Open Database"}, "notes_on_the_results": {"notes": ["Electronic permittivity ε∞, with the ions held: 1.77 along a, 2.53 along b and 1.96 along c, with a mean of 2.09. Well below the gap and above the vibrations, the mean gives a refractive index of 1.445, and the birefringence is 0.261.", "Born charges in e, as means over directions: Na +1.10, N +0.98 (principal values −0.09, +0.27 and +2.76), O −1.04 (principal values −2.13, −0.52 and −0.47). For a shift and a field along c they are +1.06, +0.27 and −0.67.", "Static permittivity, with the ions free and the cell held: 3.92 along a, 5.80 along b and 3.54 along c, with a mean of 4.42. Of the 2.33 that the ions add to the mean, 0.63 comes from the vibration at 169 cm⁻¹ (kinetic energy 62% Na, 27% N and 11% O), 0.56 from that at 214 cm⁻¹ (55% O and 45% Na) and 0.52 from that at 217 cm⁻¹ (67% Na and 24% O). The polar vibrations' mean frequency, weighted by what each adds and taken over inverse squares, is 201 cm⁻¹.", "Optical vibrations at Γ, without the longitudinal shift, in cm⁻¹: 137, 169*, 176*, 214*, 217*, 257*, 879*, 1357*, 1456*. Those marked * are infrared-active. The lowest one's kinetic energy is 100% O, and the highest one's 52% N and 48% O. With the field that a long polar wave brings, the highest frequency in any direction is 1505 cm⁻¹, and that vibration's kinetic energy is 61% N and 39% O."]}, "run_times": {"this_calculation": ["Our DFT code, r²SCAN0 DFPT Γ-point phonons with their ground state (4 atoms, 7×7×7 k-mesh): 3.4 min on 16 vCPUs (AMD EPYC).", "Our DFT code, r²SCAN0 single point (4 atoms, 45 k-points): 6 s on 16 vCPUs (AMD EPYC).", "Our DFT code, r²SCAN0 DFPT permittivity and Born charges with their ground state (4 atoms, 45 k-points): 32 s on 16 vCPUs (AMD EPYC).", "Together these used 64 vCPU-minutes."]}}